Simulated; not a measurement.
{"film": "amorphous In–Ga–Zn oxide (In:Ga:Zn = 2:1:3)", "defect": "one added H", "series": "Added H atoms in amorphous In–Ga–Zn oxide (In:Ga:Zn = 2:1:3), from site to site", "method": "Plane-wave PAW DFT in our DFT code, at the one k-point (¼, ¼, ¼) and at the film's own fixed lattice. r²SCAN found the structures, with the middle of a smooth cutoff at 330 eV in the searches and then at 540 eV. HSE06, DD-PBE0 and HISS are single points at those structures, at 510 eV. DD-PBE0 has 1/ε∞ = 0.26 of exact exchange, by the film's calculated ε∞, and HISS is a double range-separated hybrid. An even number of electrons was relaxed without spin, and then tested for a lower magnetic state in r²SCAN, but in the hybrids only at saddles with a narrow gap. \"HSE06, relaxed\" is no single point, but has each structure converged again in HSE06. At each charge DFT relaxed starting structures about the site, and for a full shell that stayed there a learned potential proposed more. The lowest form at the site was taken, which needn't be the lowest in the cell. Where hops were searched, it then settled, step by step, into any lower minimum that it reaches with its electrons kept, either over less than 0.2 eV or, if that minimum is no hop away, by a way no higher than its lowest hop. Values are for the settled form unless they say otherwise. H was searched throughout one sphere, of radius 3.5 Å about an O, so its forms lie at different places. At +1 it's a hydroxyl. At −1 it was searched as H⁻ on metal, and separately as a hydroxyl beside two electrons that metals trap within 4.2 Å of the H, and a level takes the lower of those in each method unless it says otherwise. That second search mostly began by drawing two metals together as the O between them made way. It had no learned potential, hops or settling, so how fast its form arises is unknown, and charge 0 wasn't started from it. A formation energy has the Fermi level at the conduction edge, counts O from ½O₂ and H from ½H₂ at rest, and has Kumagai and Oba's correction for a charge's images. A level (q/q′) is the Fermi level at which those charges tie. Levels are counted from the same method's conduction edge in the perfect cell, with its atoms at rest, so a negative one is in the gap and a positive one in the band. That edge is at Γ, from a 2×2×2 mesh. Electrons that spread over more than a quarter of the atoms are the band's, and give no value. Atoms' shares and charges, lengths and harmonic wavenumbers are r²SCAN's. A free energy adds the ideal gas and three modes for each atom that comes or goes, and no other change in the film's vibrations or edges. To see whether the glass itself had relaxed, each full shell's form was undone, with any missing O put back in the best of up to 25 holes. A form one hop away wasn't, and may include such a gain. It's the end of one of the lowest few hops, and others may end lower. In, Ga and Zn count as bonded to O within 2.65, 2.35 and 2.5 Å, and to H within 2.45, 2.2 and 2.25. A bond to O is broken or made if it passes that by 0.15 Å on both sides. Coordinates are in Å from the O, the vacant site, the H or the middle of two H.", "film's_making": "The film is modelled by 7 cubic, periodic and stoichiometric cells of 162 atoms, with no surface and no hydrogen of their own. A learned potential cooled each from a melt, at 10 K/ps from 1,900 to 700 K, at no pressure. 3 more of this film's cells were dropped for beginning to crystallise. r²SCAN relaxed the cells to zero pressure, though a cube keeps a shear stress of about 1 GPa, and aged them: it put a vacancy (neutral, and +2) or a proton at each O, or a hydride beside each metal atom, relaxed, undid that and relaxed again, and kept any form that was over 0.04 eV lower with no O–O or metal–metal bond. A wider search can still find lower ones. A sputtered or ALD film isn't made so, and its structure may differ.", "known_errors": "At 34 sites r²SCAN's search was repeated with twice the effort and another seed. Of their 60 forms, 49 kept their energy within 0.05 eV. Seven came out lower, by up to 0.4 eV (about 30% of r²SCAN's gap), and four higher, by up to 0.75. Forms in five compositions were relaxed again in cells eight times as large, in r²SCAN at the lower cutoff and with no new search. Some bare vacancies then gave their electrons to the band, and fell by 0.4 to 1.5 eV (30% of r²SCAN's gap or more), so the small cell can hold forms that a film wouldn't. They were all three neutral ones whose filled level lay within 0.3 eV of the conduction edge, three of 13 from there to 0.7, and seven of nine at +1 within 0.6, but none of 13 deeper forms. With electrons kept at the defect, 39 levels moved by 0.05 eV (root mean square; 4% of that gap), and 81 formation energies by 0.06, but 20 others, in which more than five atoms move over 0.5 Å, by 0.18 (15%). At the same structures, 16 r²SCAN levels differed in VASP by 0.04 eV, and 40 formation energies by 0.07 (root mean squares; 3 and 5% of the gap). From each method's conduction edge, 29 levels lay on average 0.57 eV higher in r²SCAN than in the RPA with G₀W₀'s edge, and 0.40 higher in HSE06 (19 and 14% of G₀W₀'s gap). DD-PBE0's and HISS's differed from the RPA's by 2 and 5% of it (root mean squares), though their gaps are 17% wider. Those tests were made before the hydroxyl was searched at −1. With about twice the starts its energy stayed within 0.05 eV at 17 of 24 sites, fell at six, by up to 0.3 eV (about 25% of r²SCAN's gap), and rose at one, by 0.4. A site then also starts from the whole cell's other minima, which lowered about one in eight, by a median of 0.3 eV and up to 1.2. Others may be missed by as much. In cells eight times as large, 20 forms with two electrons trapped beside one H were relaxed again too. Five of the nine whose filled level lay over r²SCAN's conduction edge or within 0.3 eV of it gave them to the band, but none of 11 deeper ones. With their electrons kept, their levels moved by 0.05 eV (root mean square; 3% of r²SCAN's gap). With the hydroxyl, 13 r²SCAN levels differed in VASP by 0.02 eV (2% of the gap), and 11 lay on average 0.57 eV over the RPA's, HSE06's 0.36 over, DD-PBE0's 0.04 under and HISS's 0.06 over (19, 12, 1 and 2% of G₀W₀'s gap). The correction for images puts its whole charge at the H, which by a model of two point charges lowers its level by about 0.02 eV.", "lab_check": "We found no measured thermodynamic level or formation energy of this defect in an amorphous film, so those and their trends with composition are unchecked. r²SCAN and HSE06 make H a shallow donor in crystalline ZnO, In₂O₃ and β-Ga₂O₃, as H or muonium is observed to be, while DD-PBE0 and HISS put its (+1/−1) level 0.3 eV under β-Ga₂O₃'s conduction edge. In dense amorphous InGaZnO₄ each method makes the lowest H⁺ stabler than the lowest H⁻ up to the conduction edge, in all eight cells, and in HSE06 no neutral atom was stable at any of 58 sites, as measured carriers and muons imply. A hydroxyl beside two trapped electrons, which was searched after that check, is stabler than the cell's lowest H⁺ at the edge in one of them in DD-PBE0 and HISS, and in none in r²SCAN or HSE06. With no bar set, H⁻'s filled level there (at the 50 or so sites where it stood out from the valence band) was on average 27% shallower in HSE06 than a measured state that grows with H but may be OH's, and 3 to 6% deeper in HISS and DD-PBE0. Five of hydrogen's harmonic wavenumbers in crystalline ZnO and In₂O₃ were 5.3% from measured ones in r²SCAN (root mean square, with the stretches' anharmonicity taken out), which just misses our bar of 5%. HSE06's gap of amorphous InGaZnO₄ is 21% under measured ones, and DD-PBE0's and HISS's are 8 to 9% over.", "cell": {"atoms": "In24 Ga12 Zn36 O90", "side_Å": 12.63, "film's_density_g/cm³": 6.06}, "site": "cell 2, site 126, an O that was chosen at random, apart from its cell's others", "cell's_gap_eV": {"r²SCAN": 1.14, "HSE06": 2.24, "DD-PBE0": 3.03, "HISS": 3.15, "HSE06, relaxed": 2.3}, "calculated_static_permittivity_in_the_correction": 14.4, "charges": [{"charge": "+1", "starting_structures": "54, of which 10 went to another place or bonding", "hydrogen_is": "a hydroxyl", "hydrogen": [{"nearest_O_Å": 0.97, "next_O_Å": 1.98, "between_those_O_Å": 2.53, "nearest_O's_metals": "Zn at 1.89 Å (4 O), Zn at 2.04 Å (5 O), In at 2.30 Å (6 O)", "Bader_charge_e": 0.58}], "from_the_chosen_site_Å": 2.82, "film's_change": {"furthest_move": "Ga by 1.04 Å", "move_over_0.5_Å": "2 Ga, 1 O and 1 Zn", "bonds_broken": "2 Ga–O and 1 Zn–O", "bonds_made": "1 In–O, 1 Ga–O and 1 Zn–O"}, "atoms_within_3.5_Å_xyz": "H 0.00 0.00 0.00; O 0.20 -0.28 0.91; O 1.43 1.09 -0.82; Zn 1.25 1.44 1.21; Zn -1.43 -0.35 1.87; Ga 1.73 -0.58 -1.68; O 0.19 -1.82 -2.03; O -2.52 -1.08 0.28; In -1.43 -2.36 -0.87; In 1.73 -1.97 1.24; O -2.37 1.20 -1.78; O 2.54 -1.84 -0.59; O -0.07 -3.10 0.83; O 3.02 0.31 1.55; O -2.36 1.28 2.20; O -1.10 3.32 -0.06", "H's_wavenumbers_cm⁻¹": [3645, 918, 728], "formation_energy_eV": {"r²SCAN": -1.03, "HSE06": -0.84, "DD-PBE0": -0.51, "HISS": -0.46, "HSE06, relaxed": -0.82}, "of_which_the_images'_correction_in_r²SCAN_eV": 0.07}, {"charge": "0", "searched_without": "any start from the hydroxyl beside trapped electrons, which with one electron may be a form too, and the lowest", "starting_structures": "2, of which 1 trapped their charge elsewhere in the film and 1 gave electrons to the conduction band", "no_form": "r²SCAN found none here, and the hybrids weren't tried."}, {"charge": "−1", "searched_as": "H⁻ on metal", "starting_structures": "45, of which 6 went to another place or bonding and 10 gave electrons to the conduction band", "hydrogen_is": "H on metal", "hydrogen": [{"nearest_O_Å": 2.417, "its_metals": "Ga at 1.58 Å (3 O), Ga at 1.97 Å (5 O)", "Bader_charge_e": -0.44}], "from_the_chosen_site_Å": 3.44, "film's_change": {"furthest_move": "O by 1.05 Å", "move_over_0.5_Å": "3 O", "bonds_broken": "1 Ga–O and 1 Zn–O", "bonds_made": "1 In–O and 1 Zn–O"}, "atoms_within_3.5_Å_xyz": "H 0.00 0.00 0.00; Ga -0.76 1.39 -0.01; Ga 1.58 -1.15 0.19; O 2.15 0.56 0.96; O 0.66 -1.08 2.23; O -2.45 0.83 -0.33; Zn 0.99 0.82 -2.29; O 1.90 -0.77 -1.68; O 0.38 -2.57 -0.52; O -0.25 2.19 -1.61; O -0.67 2.46 1.49; Zn 1.37 0.72 2.72; O -1.03 -0.43 -2.93; In -1.14 -3.04 0.75; O -2.25 -1.70 1.80; Zn 2.60 2.18 0.03; Zn -0.85 -2.43 -2.35", "H's_wavenumbers_cm⁻¹": [1875, 790, 627], "highest_filled_Kohn–Sham_level_with_over_8%_on_H,_where_near_or_over_the_valence_edge_eV": {"HISS": -2.92, "HSE06, relaxed": -2.08}, "formation_energy_eV": {"r²SCAN": 1.7, "HSE06": 1.62, "DD-PBE0": 1.27, "HISS": 1.31, "HSE06, relaxed": 1.59}, "of_which_the_images'_correction_in_r²SCAN_eV": 0.09, "a_lower_form_one_hop_away": {"hop": "H moves among the metals", "barrier_in_r²SCAN_eV": 1.08, "formation_energy_eV": {"r²SCAN": 1.55, "HSE06": 1.43, "DD-PBE0": 1.08, "HISS": 1.12, "HSE06, relaxed": 1.4}}, "to_add_for_a_free_energy_eV": {"for its H, against 0.05 bar of H₂": {"100 °C": 0.32}}}, {"charge": "−1", "searched_as": "a hydroxyl beside two trapped electrons", "starting_structures": "90, of which 62 gave electrons to the conduction band, 5 trapped their charge elsewhere in the film and 6 went to another place or bonding", "hydrogen_is": "a hydroxyl", "hydrogen": [{"nearest_O_Å": 0.98, "next_O_Å": 2.0, "between_those_O_Å": 2.89, "nearest_O's_metals": "In at 2.11 Å (5 O), In at 2.25 Å (6 O)", "Bader_charge_e": 0.59}], "trapped_electrons": {"of_the_highest_filled_level": "In with 4 O has 34% (and gains 0.89 e)"}, "from_the_chosen_site_Å": 3.08, "film's_change": {"furthest_move": "O by 2.65 Å", "move_over_0.5_Å": "5 O, 3 In and 1 Zn", "bonds_broken": "6 In–O and 3 Zn–O", "bonds_made": "5 In–O and 1 Zn–O"}, "atoms_within_3.5_Å_xyz": "H 0.00 0.00 0.00; O 0.51 0.71 -0.46; O -1.69 -0.64 0.86; In -1.00 2.08 -0.98; O 0.05 -2.66 -0.24; Zn -0.59 -2.20 1.53; In 1.87 1.89 0.88; O 0.78 0.92 2.54; In -1.28 0.69 2.43; O -1.31 2.45 1.15; In 1.51 -2.15 -1.60; O 2.87 0.02 1.19; Zn -3.02 -0.67 -0.59; Zn 1.79 -0.77 2.63; O 2.70 -0.48 -1.89; O -3.01 1.33 -0.97", "H's_wavenumbers_cm⁻¹": [3458, 914, 801], "trapped_electrons'_Kohn–Sham_level_eV": {"r²SCAN": -0.01, "HSE06": -0.45, "DD-PBE0": -1.15, "HISS": -0.81, "HSE06, relaxed": -0.67}, "formation_energy_eV": {"r²SCAN": 1.03, "HSE06": 0.88, "DD-PBE0": 0.55, "HISS": 0.67, "HSE06, relaxed": 0.84}, "of_which_the_images'_correction_in_r²SCAN_eV": 0.04, "relaxed_at_+1,_in_r²SCAN_at_the_lower_cutoff": {"over_the_form_given_at_+1_eV": 1.55, "film's_furthest_atom_from_its_first_place_Å": 2.56}}], "level_(+1/−1)_from_the_conduction_edge_eV": {"r²SCAN": 1.03, "HSE06": 0.86, "DD-PBE0": 0.53, "HISS": 0.56, "HSE06, relaxed": 0.83}, "that_level_with_each_form_at_−1_eV": {"searched as H⁻ on metal": {"r²SCAN": 1.36, "HSE06": 1.23, "DD-PBE0": 0.89, "HISS": 0.89, "HSE06, relaxed": 1.2}, "searched as a hydroxyl beside two trapped electrons": {"r²SCAN": 1.03, "HSE06": 0.86, "DD-PBE0": 0.53, "HISS": 0.56, "HSE06, relaxed": 0.83}}, "that_level_with_the_lower_forms_one_hop_away_eV": {"r²SCAN": 1.03, "HSE06": 0.86, "DD-PBE0": 0.53, "HISS": 0.56, "HSE06, relaxed": 0.83}, "stable_charge_at_the_conduction_edge,_before_any_hop": {"r²SCAN": "+1", "HSE06": "+1", "DD-PBE0": "+1", "HISS": "+1", "HSE06, relaxed": "+1"}, "those_methods_agree_on_it": true, "notes": ["In the second form at −1, in r²SCAN, the highest filled level lies over the conduction edge or within 0.3 eV of it, so in a larger cell the band may take its electrons.", "In the second form at −1, the film doesn't go back once the defect is undone, but in r²SCAN stays 0.81 eV over where it began."], "note_on_the_runs": "A run of rough relaxations has up to four, with the time of all and the steps of the longest.", "run_times": ["rough r²SCAN relaxations of a search, in our DFT code, 29 runs (162 to 163 atoms): 32 to 404 s each on 8 vCPUs (AMD EPYC, Intel Xeon).", "relaxations with a learned potential, and not DFT, 2 runs (163 atoms): 6 to 9 s each on one shared H100.", "r²SCAN relaxation and single point, in our DFT code, 7 runs (162 to 163 atoms): 146 to 652 s each on 8 vCPUs (AMD EPYC, Intel Xeon).", "single points in HSE06, DD-PBE0, HISS, with the search for lower states, in our DFT code, 3 runs (162 to 163 atoms): 565 to 1,648 s each on 16 vCPUs (AMD EPYC, Intel Xeon).", "HSE06 relaxation and single point, in our DFT code, 3 runs (162 to 163 atoms): 355 to 992 s each on 16 vCPUs (AMD EPYC, Intel Xeon).", "r²SCAN force constants by finite differences, in our DFT code, 3 runs (163 atoms): 364 to 632 s each on 8 vCPUs (AMD EPYC, Intel Xeon).", "rough r²SCAN relaxations of a search, in our DFT code, 27 runs (162 to 163 atoms): 140 to 2,496 s each on 4 vCPUs (AMD EPYC, Intel Xeon).", "the molecule H₂ in each method, in our DFT code (2 atoms): 46 s on one H200.", "single points in HSE06, DD-PBE0, HISS, with the search for lower states, in our DFT code (163 atoms): 63 s on one H100.", "HSE06 relaxation and single point, in our DFT code (163 atoms): 34 s on one H100.", "single points in r²SCAN, HSE06, DD-PBE0, HISS, with the search for lower states, in our DFT code (162 atoms): 3,157 s on 32 vCPUs (Intel Xeon).", "single points in HSE06, with the search for lower states, in our DFT code (162 atoms): 38 s on one H100."]}